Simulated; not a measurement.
{"formula": "RhZnGa2", "space_group": "Cmcm", "property": "optical response and colour of a metal", "method": {"name": "r²SCAN", "program": "dft", "known_error": "In our tests on 21 metals, its reflectance near 633 nm missed the measured one by 4 percentage points in the median, but by 19 to 28 in copper, TiN and AuAl₂, and in an earlier test by 38 in VN."}, "notes": ["The spectrum is that of independent particles, without local fields or spin–orbit coupling. The free electrons' damping isn't calculated, but taken as 0.1 eV. The transitions between bands are smeared by 0.1 eV, and their lifetimes, which would smooth peaks and dips, are left out.", "A reflectance is a flat surface's at normal incidence, and the colour is that of its mirror reflection in daylight. They and ε are means over polarisations. The film is free-standing and has that mean ε, and the sunlight is AM1.5G. The sphere is far smaller than the wavelength, and a value for a range is a mean over photon energy. The dip is the lowest clear local minimum from 390 to 750 nm, and its place is only rough.", "The lowest plasmon is taken as the first energy at which ε₁ rises through zero with an ε₂ under 2, or under 5 if that zero is sharp. The strongest peak of energy loss can lie far higher. Over 8 eV ε₁ often grazes zero, so the plasmon can be many eV wide, and another zero could have counted. Its energy hasn't been tested against measurement."], "structure": {"cell": {"a": 3.109, "b": 9.494, "c": 8.122}, "sites": [["Rh", "4c", 0, 0.2408, 0.25], ["Zn", "4c", 0, 0.9634, 0.25], ["Ga", "8f", 0, 0.3661, 0.5354]], "relaxed_in": "r²SCAN", "starting_structure": "a calculated one from the Alexandria database"}, "values": {"unscreened_plasma_energy_of_free_electrons_eV": 5.61, "least_unscreened_plasma_energy_over_polarisations_eV": 4.08, "polarisation_of_plasmon_and_onset": "along c", "lowest_plasmon_eV": 16.23, "interband_onset_eV": null, "reflectance_percent": {"450 nm": 47, "550 nm": 48, "633 nm": 56, "650 nm": 57}, "permittivity_at_633_nm": {"ε1": -2.0, "ε2": 16}, "dip_in_reflectance": {"wavelength_nm": 510, "reflectance_percent": 44}, "interband_ε2": {"0.5 eV": 34, "0.75 eV": 21, "1 eV": 24, "1.25 eV": 23, "1.5 eV": 25, "2 eV": 15, "3 eV": 17, "5 eV": 11}, "plasmonic_quality_−ε1/ε2_at_633_nm": 0.13, "colour_CIELAB": {"L*": 75, "a*": 6, "b*": 3, "C*": 6}, "sunlight_absorbed_by_an_opaque_piece_percent": 42, "daylight_through_a_10_nm_film_percent": 30, "width_of_hyperbolic_range_eV": 0.0, "absorption_of_a_small_sphere_in_water_um2_per_um3": {"400 to 700 nm": 14, "700 to 1350 nm": 4.7}, "mean_interband_ε2_from_800_to_2500_nm": 24}, "ground_state": {"method": "r²SCAN", "program": "dft", "energy_above_hull_meV_per_atom": 53, "magnetic_order": "none"}, "notes_on_the_results": {"notes": ["The free electrons' plasma energy is 5.61 eV (4.1 along a, 4.9 along b and 7.3 along c). The plasmon is given for light polarised along c, where the crystal conducts best. That polarisation's ε₁ first rises through zero at 2.42 eV, but with an ε₂ of 11 that is too damped to count as a plasmon. The lowest zero that is sharp, or has little loss, is the plasmon at 16.23 eV.", "Up to 8 eV, the mean ε₂ of the transitions between bands has a local peak of 18 at 3.6 eV. For light polarised along c, the ε₂ of the transitions between bands is already over 1 at 0.3 eV, the lowest energy that is looked at, so no onset is given. A clear window, in which it stays under 1 just above the plasmon, is looked for only where the plasmon lies under 5 eV.", "At 633 nm, by axis, ε is 5.5 + 18i along a, −1.5 + 17i along b and −10 + 13i along c. Depending on the polarisation, it reflects 48% along a, 53% along b and 66% along c, a contrast of 18 points.", "The absorption of a small sphere of it in water has no strong, clear peak between 0.5 and 5 eV, but rises to 47 μm² per μm³ by 5 eV. The sphere's plasmon needs ε₁ near −3.5 and a small ε₂.", "From 0.81 eV to 2.42 eV, ε₁ is negative for one polarisation and positive for another, and that is the widest of several such stretches. But to count as hyperbolic it has to be larger in size than ε₂ in both, and no such range is 0.05 eV wide. Within that stretch it comes nearest at 1.32 eV, where ε is 11 + 21i along a, 7.3 + 31i along b and −21 + 24i along c."]}, "run_times": {"this_property": ["r²SCAN single point with independent-particle optics (8 atoms, 576 k-points, 288-point k-mesh for the optics, 103 bands, k·p interpolation between the k-points): 2.0 min on 4 vCPUs (AMD EPYC)."]}}